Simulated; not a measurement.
{"formula": "Tl2AcPuO6", "space_group": "C2/m", "property": "magnetic ordering temperature, exchange couplings and magnons", "method": {"name": "r²SCAN+U (U = 1 eV on Pu) fit to collinear orders' energies, with a classical Monte Carlo", "program": "The DFT code and UppASD 6.0.2", "known_error": "Our tests had too few crystals with such spins to give its error."}, "notes": ["These values belong to the calculated collinear order, which may well not be the real one, and another order would have others.", "The couplings are from the energies of collinear orders, with the relaxed crystal held. 17 runs were made, in cells of up to 40 atoms. The k-meshes have 12 to 24 points.", "The Curie–Weiss temperature is much rougher than an ordering temperature, and can have the wrong sign where couplings compete.", "With the same couplings, quantum spins S would have mean-field and Curie–Weiss temperatures (S + 1)/S times as large as these classical ones.", "With a U the couplings and magnons may still be too strong. Classical spins order too low, which can hide that in the temperature.", "The remaining notes are on the crystal's structure and ground state.", "With spin–orbit coupling a gap in r²SCAN+U is usually too narrow, so it needn't be nearer the real one than the gap without.", "r²SCAN+U can choose the wrong magnetic order, or give one to a crystal that really has none."], "caution": "Some of these results are doubtful; see the notes after them.", "values": {"neel_temperature_K": null}, "structure": {"cell": {"a": 10.766, "b": 6.254, "c": 6.374, "beta": 124.75}, "sites": [["Tl", "4i", 0.2457, 0, 0.732], ["Ac", "2a", 0, 0, 0], ["Pu", "2d", 0, 0.5, 0.5], ["O", "4i", 0.2797, 0, 0.2268], ["O", "8j", 0.0339, 0.2717, 0.313]], "relaxed_in": "r²SCAN+U (U = 1 eV on Pu)", "starting_structure": "a calculated one from the Alexandria database"}, "ground_state": {"method": "r²SCAN+U", "program": "dft", "energy_above_hull_meV_per_atom": 160, "magnetic_order": "antiferromagnetic"}, "notes_on_the_results": {"notes": ["Because of the f moments of Pu, none of the figures below is given as a value.", "They are fitted to E = −Σ J e·e over pairs of unit vectors, so a positive J favours parallel spins. There are 6 couplings, out to 8.9 Å, which take in those of longer bonds. The fit misses the energies by 0.00 meV per spin, where those energies span 3.7 meV per spin. The spins are Pu 1.0 μB, as their shares of the net moment when all are parallel. Spin–orbit coupling is left out, and the functional describes the f moments of Pu badly, so what follows may be far from the truth. One of the orders lies 0.11 meV per spin below the calculated order.", "The chief couplings in meV, each with the first atom's number of such neighbours and how their spins lie: Pu–Pu 0.00 (4 at 6.23 Å, opposed), −0.02 (2 at 6.25 Å, parallel), +0.02 (4 at 6.35 Å, parallel), +0.06 (2 at 6.37 Å, opposed), −0.55 (2 at 8.85 Å, opposed), −0.63 (4 at 8.93 Å, opposed).", "All of one atom's couplings add up to: Pu +3.55 meV. In such a sum each counts as positive where it favours this order. In the model, parallel spins lie 3.5 meV per spin above this order, with the structure held.", "Cooled in UppASD, the model ends in another collinear order, 0.11 meV per spin below this order. That gain is 6.0% of the cooled state's energy. In that state the Pu–Pu pairs at 6.35 Å that are parallel in this order have a mean cosine of 0.00, and the Pu–Pu pairs at 6.37 Å that are opposed in this order have a mean cosine of +1.00.", "In a classical Monte Carlo (UppASD) the cooled state orders at 11 K, against 15 K in mean field. That state isn't the collinear order that was calculated. The order's stiffness depends on distant couplings, which stand in for all longer ones, so the Monte Carlo's figure is rough. The Curie–Weiss temperature is −13 K for these classical spins.", "The remaining notes are on the crystal's structure and ground state.", "The crystal's relaxation began in space group P2_1/c with 20 atoms in the primitive cell, and ended within 0.03 Å of the higher symmetry of space group C2/m.", "The ground state's moments on plutonium are the spins alone, without the orbital moments that spin–orbit coupling brings. The real moments on plutonium, and their order, may be quite different, or they may vanish."]}, "run_times": {"this_property": ["r²SCAN+U single point, 16 runs (spin-polarised): from 28 s (20 atoms, 24 k-points) to 1.8 min (40 atoms, 18 k-points) on 16 vCPUs (Intel Xeon), summing to 18 min.", "r²SCAN+U single point (20 atoms, 24 k-points, spin-polarised): 2.0 min on 4 vCPUs (Intel Xeon).", "UppASD, classical Heisenberg Monte Carlo temperature scan with the model's ground state (4 spins and 36 couplings per cell, supercells of some thousands of spins): 14 s on 16 vCPUs (Intel Xeon).", "Together these used 5.0 vCPU-hours."]}}